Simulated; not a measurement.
{"formula": "Ti3PdZn4", "space_group": "P4/mmm", "property": "relaxed structure and formation energy", "method": {"name": "r²SCAN", "program": "dft", "known_error": "On alloys and other crystals with few anions or none in our tests, it missed measured formation enthalpies by 0.05 eV per atom and volumes by 1.5% on average. Its competing phases and elements may have used any of our builds. Put on one zero, their energies agreed within 0.13 meV per atom in nine of ten, but about one magnetic run in fifty ended in another state."}, "notes": ["DFT took every step of the relaxation. No distortion of lower symmetry was looked for, except any that an order of spins or orbitals brings, so the crystal may be unstable against one.", "The hull is built from a list of measured and predicted phases of these elements, in the same method. Most of those were relaxed by a learned potential and then loosely by DFT, which in a few left the potential's cell as it was.", "In our tests the cohesive energies of 22 transition metals missed by 0.4 eV per atom on average, and a compound carries its elements' errors in proportion.", "The states at the Fermi level are averaged over about 0.1 eV.", "A label such as Ti1 counts that element's sites, in the structure's order.", "The formation energy is relative to ω-Ti (lower in r²SCAN than its usual form), fcc Pd (ferromagnetic in r²SCAN, unlike the real metal; the moments lower that metal by about 10 meV per Pd atom) and hcp Zn.", "Our list of phases has no other structure of this formula, so none was compared.", "r²SCAN can give a metal moments that are too large, or that the real one lacks, and can choose the wrong order."], "caution": "Some of these results are doubtful; see the notes after them.", "values": {"formation_energy_eV_per_atom": -0.3, "energy_above_hull_meV_per_atom": 71, "cohesive_energy_eV_per_atom": 3.31, "band_gap_eV": 0.0, "states_at_fermi_level_per_eV_per_atom": 0.39, "unenhanced_sommerfeld_coefficient_mJ_per_K2_per_mol_of_atoms": 0.93, "density_g_per_cm3": 7.06, "volume_Å3_per_atom": 15.04, "magnetic_order": "antiferromagnetic", "kind_of_order_is_decided_in_this_method": false, "net_moment_μB_per_formula_unit": 0.0, "dimensions_of_bonding": 3, "is_polar": false, "nearest_neighbours_Å": {"Pd–Zn": 2.61, "Ti–Zn": 2.69}, "neighbours": {"Ti1": "8 Zn at 2.69 Å and 6 Ti (4 at 3.10 and 2 at 3.19 Å)", "Ti2": "8 Zn (4 at 2.73 and 4 at 2.75 Å), 1 Pd at 3.08 Å and 5 Ti (4 at 3.10 and 1 at 3.19 Å)", "Pd": "8 Zn at 2.61 Å and 2 Ti at 3.08 Å", "Zn1": "8 Ti (4 at 2.69 and 4 at 2.73 Å) and 5 Zn (4 at 3.10 and 1 at 3.13 Å)", "Zn2": "4 Pd at 2.61 Å, 4 Ti at 2.75 Å and 5 Zn (1 at 2.84 and 4 at 3.10 Å)"}, "shortest_distances_of_other_pairs_Å": {"Pd–Pd": 3.1}, "lowest_mixture_of_other_formulas": [{"formula": "TiZn2", "space_group": "P6_3/mmc", "share_of_atoms": 0.375, "formation_energy_eV_per_atom": -0.29, "structure_is_from": "the Materials Project"}, {"formula": "TiPdZn", "space_group": "P6_3/mmc", "share_of_atoms": 0.375, "formation_energy_eV_per_atom": -0.524, "structure_is_by_analogy": true}, {"formula": "TiZn", "space_group": "P4/mmm", "share_of_atoms": 0.25, "formation_energy_eV_per_atom": -0.263, "structure_is_by_analogy": true}], "energy_above_that_mixture_meV_per_atom": 71, "lower_form_from_a_second_start": {"space_group": "P4/mmm", "cell": {"a": 2.841, "c": 14.941}, "sites": [["Ti", "1a", 0, 0, 0], ["Ti", "2g", 0, 0, 0.256], ["Pd", "1b", 0, 0, 0.5], ["Zn", "2h", 0.5, 0.5, 0.1282], ["Zn", "2h", 0.5, 0.5, 0.3865]]}}, "structure": {"cell": {"a": 3.099, "c": 12.523}, "sites": [["Ti", "1a", 0, 0, 0], ["Ti", "2g", 0, 0, 0.2543], ["Pd", "1b", 0, 0, 0.5], ["Zn", "2h", 0.5, 0.5, 0.1249], ["Zn", "2h", 0.5, 0.5, 0.3865]], "relaxed_in": "r²SCAN", "before_relaxation": {"source": "a calculated one from the Alexandria database", "space_group": "P4/mmm", "cell": {"a": 3.153, "c": 12.313}, "sites": [["Ti", "1a", 0, 0, 0], ["Ti", "2g", 0, 0, 0.2538], ["Pd", "1b", 0, 0, 0.5], ["Zn", "2h", 0.5, 0.5, 0.126], ["Zn", "2h", 0.5, 0.5, 0.3841]]}}, "notes_on_the_results": {"notes": ["A second start reached a lower form with another magnetic state, so the kind of order isn't decided.", "Started from a learned potential's guess instead, DFT relaxes the crystal into another form, with space group P4/mmm and 15.07 Å³ per atom, which is 15 meV per atom lower, and which the energy above the hull doesn't count. That form is ferrimagnetic, with moments of up to 0.81 μB within atomic spheres.", "Neighbours in that form: Ti1 has 8 Zn at 2.78 Å and 4 Ti at 2.84 Å [cuboctahedron]. Ti2 has 8 Zn (4 at 2.77 and 4 at 2.80 Å) and 4 Ti at 2.84 Å [cuboctahedron]. Pd has 8 Zn at 2.63 Å and 4 Pd at 2.84 Å [cuboctahedron]. Zn1 has 8 Ti (4 at 2.77 and 4 at 2.78 Å) and 4 Zn at 2.84 Å [cuboctahedron]. Zn2 has 4 Pd at 2.63 Å, 4 Ti at 2.80 Å and 4 Zn at 2.84 Å [cuboctahedron]. The shortest Ti–Pd distance is 3.65 Å.", "The other values and the later notes are of the crystal, and not of that form."]}, "run_times": {"relaxation_and_ground_state": ["The learned potential PET-MAD, first guess at the structure, which DFT may not use (8 atoms): 23 s on 4 vCPUs (Intel Xeon).", "r²SCAN single point, 20 runs: from 7 s (8 atoms, 256 k-points, light settings) to 1.7 min (8 atoms, 784 k-points, spin-polarised) on 4 vCPUs (AMD EPYC), summing to 8.7 min.", "r²SCAN single point, 15 runs (spin-polarised): from 11 s (16 atoms, 128 k-points, light settings) to 60 s (32 atoms, 256 k-points) on 16 vCPUs (AMD EPYC), summing to 5.5 min.", "r²SCAN relaxation, 7 runs (spin-polarised): from 13 s (8 atoms, 507 k-points, 6 steps) to 61 s (32 atoms, 96 k-points, 7 steps) on 16 vCPUs (AMD EPYC), summing to 2.8 min.", "r²SCAN relaxation (8 atoms, 144 k-points, spin-polarised, 4 steps): 21 s on 4 vCPUs (AMD EPYC).", "r²SCAN single point, 7 runs (16 atoms, spin-polarised, light settings): from 73 s (128 k-points) to 7.2 min (144 k-points) on 4 vCPUs (AMD EPYC), summing to 22 min.", "r²SCAN single point with band energies (16 atoms, 392 k-points, bands at 120 k-points, spin-polarised): 48 s on 16 vCPUs (AMD EPYC).", "Together these used 4.6 vCPU-hours."]}}